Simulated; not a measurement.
{"formula": "Sc2Pt4ZnSi3", "space_group": "P-4m2", "property": "Bader charges", "method": {"name": "r²SCAN, with Bader's analysis of the density", "program": "our DFT code", "known_error": "In our tests on over 100 crystals, our DFT code's and VASP's mean charges of an element differed by 0.01 e in the median, and by about 0.3 e at most, in perchlorates, where our DFT code's match a calculation with all the electrons."}, "notes": ["Sites are numbered by element in the order of the structure's list, and are given only where an element's atoms differ by 0.05 e or more.", "A Bader charge is not an oxidation state: in a salt it's usually smaller, and in an alloy it also counts how the atoms share the space.", "Our own script averages the atoms' charges, and gives any maximum of the density on a bond between two like atoms of a non-metal or metalloid to those atoms.", "Electrons between the atoms, as in an electride, count as an atom's unless the density has a maximum there.", "The values leave out spin–orbit coupling."], "structure": {"cell": {"a": 3.963, "c": 10.434}, "sites": [["Sc", "2g", 0, 0.5, 0.2508], ["Pt", "1a", 0, 0, 0], ["Pt", "1b", 0.5, 0.5, 0], ["Pt", "2g", 0, 0.5, 0.6441], ["Zn", "1c", 0.5, 0.5, 0.5], ["Si", "1d", 0, 0, 0.5], ["Si", "2g", 0, 0.5, 0.8622]], "relaxed_in": "r²SCAN", "starting_structure": "a calculated one from the Alexandria database"}, "values": {"mean_charges_e": {"Sc": 1.7, "Pt": -1.69, "Zn": 0.44, "Si": 0.98}, "charges_of_unlike_sites_e": {"Pt1": -1.29, "Pt2": -1.31, "Pt3": -2.09, "Si1": 0.63, "Si2": 1.15}, "mean_basin_volumes_Å3": {"Sc": 11.5, "Pt": 23.5, "Zn": 11.9, "Si": 11.7}}, "ground_state": {"method": "r²SCAN", "program": "our DFT code", "energy_above_hull_meV_per_atom": 90, "magnetic_order": "none"}, "run_times": {"this_property": ["Our DFT code, r²SCAN single point with Bader charges (10 atoms, 588 k-points): 38 s on 4 vCPUs (Intel Xeon)."]}}